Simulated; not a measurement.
{"formula": "Ca6Ag2AuN", "space_group": "P2_1/c", "property": "Mössbauer parameters", "of": {"nucleus": "197Au"}, "method": {"name": "r²SCAN", "program": "dft", "known_error": "Those of linear gold(I) were 11 to 38% too small, and those of square-planar gold(III) up to 1.9 mm/s off, most of all where the measured one is near zero."}, "notes": ["Spin–orbit coupling is left out, which can move the gradients at and beside Au. In our tests it moved some heavy elements' by next to nothing, and Bi's in Bi₂Se₃ by over half.", "Where the asymmetry is near 1, the signs and Vzz's axis say little.", "The line was fitted to shifts from −1.47 to +2.45 mm/s, so one outside that range may be further off."], "structure": {"cell": {"a": 6.952, "b": 7.561, "c": 12.137, "beta": 123.04}, "sites": [["Ca", "4e", 0.1592, 0.1681, 0.451], ["Ca", "4e", 0.2876, 0.7163, 0.4465], ["Ca", "4e", 0.384, 0.0288, 0.272], ["Ag", "4e", 0.2088, 0.0864, 0.7478], ["Au", "2a", 0, 0, 0], ["N", "2d", 0.5, 0, 0.5]], "relaxed_in": "r²SCAN", "starting_structure": "a calculated one from the Alexandria database"}, "values": {"sites": {"Au": {"isomer_shift_mm_per_s": null, "quadrupole_splitting_mm_per_s": -0.29, "Vzz_1e21_V_per_m2": -2.43, "asymmetry": 0.83, "Vzz_axis": "at 80° to its shortest bond (to Ca)"}}}, "ground_state": {"method": "r²SCAN", "program": "dft", "energy_above_hull_meV_per_atom": 60, "magnetic_order": "none"}, "notes_on_the_results": {"notes": ["The parameters are for atoms at rest. Velocities are for the γ ray of 77.3 keV. The splitting has the sign of eQVzz, for the ground level's tabulated quadrupole moment Q of +547 mb (Stone, IAEA, INDC(NDS)-0833, 2021).", "At Au the isomer shift comes out as +9.12 mm/s.", "At Au, a coarser mesh of k-points changes the quadrupole splitting by 0.03 mm/s.", "By Löwdin's projections in the DFT code, Au's d orbitals hold 9.68 electrons, and dxy + dx²−y² − (dxz + dyz)/2 − dz² is 0.00, with z along the axis of Vzz. These counts move charge from anions to cations, so they compare only between sites with like neighbours, and to about 0.03 electron. A positive imbalance makes Vzz more positive, but uneven p orbitals, which aren't counted, often outweigh it.", "The isomer shift is against a source in Pt, from the density at the nucleus by a straight line that is fitted to the measured shifts of 12 sites. It misses those by nearly a fifth of their range, so the shift isn't given as a value."]}, "run_times": {"this_property": ["r²SCAN single point with electric field gradients (20 atoms, 360 k-points): 52 s on 16 vCPUs (Intel Xeon).", "r²SCAN single point with electric field gradients on a coarser k-mesh as a check (20 atoms, 168 k-points): 2.7 min on 4 vCPUs (Intel Xeon).", "r²SCAN single point (20 atoms, 168 k-points): 46 s on 16 vCPUs (Intel Xeon).", "Together these used 37 vCPU-minutes."]}}